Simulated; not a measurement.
{"formula": "KMo(BO3)2", "space_group": "R-3", "property": "effective masses", "method": {"name": "r²SCAN+U without spin–orbit coupling or phonons, as the bare bands' conductivity masses, averaged over each edge's carriers at 300 K", "program": "The DFT code and BoltzTraP2 26.3.1"}, "notes": ["A carrier's mass is the harmonic mean over directions.", "The distance to the next band is the least at one k-point, among the states within 0.1 eV of the edge.", "The masses are averaged over magnetic domains.", "The moments are held in their order, which a real crystal may have lost at 300 K. Another order, even of nearly the same energy, can halve or double a heavy mass.", "Values are capped at 50 mₑ. A heavier mass is only rough, and the interpolation's noise can make it far too light.", "These masses can depend strongly on the U, and with the same U two codes differed by a quarter in one of our tests. Real carriers in such a crystal may hop as small polarons, which are left out.", "The remaining notes are on the crystal's structure and ground state.", "The gap in r²SCAN+U may be too narrow, but a U on Mo or W can also open a gap in a crystal that is really a metal.", "r²SCAN+U can choose the wrong magnetic order, or give one to a crystal that really has none.", "A U can give moments to a compound with one d electron that really has none, as it does the metal SrVO₃, and VO₂, whose ions really pair."], "caution": "Some of these results are doubtful; see the notes after them.", "values": {"electron_mass_mₑ": 2.1, "electron_masses_by_direction_mₑ": {"in the ab plane": 1.4, "along c": 44}, "electron_density_of_states_mass_mₑ": 3.4, "effective_density_of_conduction_states_at_300_K_per_cm3": 1.6e+20, "distance_to_the_next_conduction_band_of_its_spin_eV": 0.13, "hole_mass_mₑ": 3.3, "hole_masses_by_direction_mₑ": {"in the ab plane": 2.2, "along c": "over 50"}, "hole_density_of_states_mass_mₑ": 4.9, "effective_density_of_valence_states_at_300_K_per_cm3": 2.7e+20, "distance_to_the_next_valence_band_of_its_spin_eV": 1.37}, "structure": {"cell": {"a": 5.073, "c": 16.702}, "sites": [["K", "3a", 0, 0, 0], ["Mo", "3b", 0, 0, 0.5], ["B", "6c", 0, 0, 0.2314], ["O", "18f", 0.0268, 0.4674, 0.9006]], "relaxed_in": "r²SCAN+U (U = 2.7 eV on Mo)", "starting_structure": "a calculated one from the Alexandria database"}, "ground_state": {"method": "r²SCAN+U", "program": "dft", "energy_above_hull_meV_per_atom": 71, "magnetic_order": "antiferromagnetic"}, "notes_on_the_results": {"notes": ["Holes: 2.23 mₑ in the ab plane and 80 along c, with a harmonic mean of 3.30. Their density-of-states mass, with all bands and valleys, is 4.93 mₑ. At the edge's own wavevector, the next band of its spin lies 1.76 eV lower. Among the states within 0.1 eV of the edge, that vertical distance falls to about 1.37 eV.", "The magnetic cell is twice as large as the crystal's primitive cell. That folds the bands, so the next band can be the same one, brought from another wavevector."], "on_the_method": {"known_error": "We have no test on magnets or on bands as narrow as its holes', whose masses depend strongly on the functional and the U, and whose real carriers often hop as small polarons."}}, "run_times": {"this_property": ["r²SCAN+U single point with band energies, 5 runs (20 atoms, 200 k-points, spin-polarised): from 30 s (bands at 110 k-points) to 78 s (bands at 299 k-points) on 16 vCPUs (Intel Xeon), summing to 4.6 min.", "BoltzTraP2, band interpolation and Boltzmann transport (20 atoms, 6 bands, 632 irreducible k-points): 8 s on 4 vCPUs (Intel Xeon).", "Together these used 75 vCPU-minutes."]}}